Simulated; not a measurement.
{"capacitor": "A film of wurtzite ZnO (0001), 8 cation planes thick, at the polar bulk's lattice, between V-ended VN(111) electrodes", "model": "It's a periodic stack at 0 K, which starts as one domain with abrupt, coherent interfaces, though the search may move their outermost anions. One slab of the electrode joins the film's top to the next image's bottom, which shorts the capacitor. The cell's area is 27.1 Å², each plane has 3 of the film's cations, and the electrodes are strained onto it. Unless a change is named, the film starts stoichiometric, in whole bilayers. Polarisation is counted from the flat, layered form's, so it points to the metal-polar face.", "method": "Plane-wave PAW DFT in VASP 6.6.1 at 520 eV, with 6 irreducible k-points, Gaussian smearing of 0.15 eV and no spin. For each face the learned potential PET-MAD proposed structures, from a basin-hopping search of the registry and the outermost atoms' places, at one orientation of the electrode. Where it found several low ones, they were ranked by three DFT steps each, in a film of 6 cation planes whose middle was held as in the bulk. The whole stack's atoms and its third cell vector were then relaxed in r²SCAN+rVV10, with PET-MAD proposing the steps. Every other method is a single point on that structure. A barrier is the distance from the Fermi level to the film's band edge, extrapolated to its outermost cations along the straight line of the electrostatic potential at its middle's atoms, whose slope is the field. In a polar (001) fluorite that line is fitted with a tail from each face, which falls to 31% a plane, so its field is the one that the middle would have without the faces' distortions. r²SCAN+rVV10's edges are those of a crystal that repeats the film's middle, on a Γ-centred mesh and without spin–orbit coupling. Each other method's edges are those, moved by its difference from r²SCAN+rVV10 in the bulk. r²SCAN+rVV10, PBEsol, LDA and RPBE, whose gaps are too small, are each self-consistent in the whole stack. The values with HSE06's edges keep r²SCAN+rVV10's potential and Fermi level in the stack. The polarisation is the Berry phase of the crystal that repeats the middle, and the displacement field adds the electrons' response to the film's field, by PBEsol's optical permittivity. A layer's offset is null where it lacks a fifth or more of the bulk's anions. A contact is a pair within 1.2 times the sum of its covalent radii, and isn't a bond where anions lie between two metals.", "known_errors": "These ideal interfaces miss our marks against measured ones, which are rough, oxidised and full of defects. Our 52 barriers with HSE06's edges are a mean of 0.6 eV (28%) off, counting three that we couldn't calculate as wholly wrong, and their changes between electrodes 0.47 eV (94%), with 71% of signs right. In GaN the Fermi level always came out too near the valence band, by up to 1.2 eV. In our own tests, HSE06 in the whole stack differed from its edges alone by a mean of 0.15 eV, and by up to 0.7 (25%). An electrode twice as thick moved two stacks' barriers by up to 0.07 eV (3%), and Quantum ESPRESSO matched VASP's PBEsol barriers to a mean of 0.01 eV (under 1%). The barriers' changes on switching also miss our mark. Eight are a mean of 0.7 eV (130%) from measured ones, which is worse than guessing no change. SrRuO₃'s screening length on BaTiO₃ is 2.1 and 3.4 times two measured ones. An electrode twice as thick moved two stacks' changes by 0.05 eV (14 and 10%). Faces of nearly the same energy can have very different barriers, and the search can miss a lower one. Between HfO₂, Hf₀.₅Zr₀.₅O₂ and ZrO₂ on one electrode, beyond the usual shift between those films, 30% of the barriers differed by over 0.25 eV (14% of their mean), and the worst by 2.5 eV, which can reverse the change on switching. So such a difference may come from the face that was found, and not from the film or electrode.", "numerical_checks": "The relaxation took 19 DFT points, and left a largest force of 0.026 eV/Å. A single point with spin ended with moments of up to 1.11 µB, on V, and an energy 0.239 eV a cell lower. A finer k-mesh moves PBEsol's barriers by up to 0.020 eV (2.9% of its gap), and the voltage across the film from 0.950 to 0.962 V (by 1%). Spin moves r²SCAN+rVV10's barriers by up to 0.019 eV (1.6% of its gap), and the voltage across the film from 1.267 to 1.284 V (by 1%).", "doubts": ["Some of these results are doubtful; see the notes after them."], "the_film's_bulk": {"lattice": "stress-free", "atoms_in_its_cell": 4, "that_cell's_r²SCAN+rVV10_edges_A": [3.227, 3.227, 5.199], "angles_deg": [90.0, 90.0, 120.0], "gaps_eV": {"r²SCAN+rVV10": 1.19, "PBEsol": 0.71, "LDA": 0.76, "RPBE": 0.91, "HSE06": 2.55}, "the_polar_phase's_r²SCAN+rVV10_polarisation_across_the_film_uC_per_cm2": 85.2, "its_PBEsol_optical_permittivity": 4.97}, "the_electrodes": {"crystal": "rock-salt VN", "face": "V-ended VN(111)", "r²SCAN+rVV10_bulk_a_b_c_A": [4.097, 4.097, 4.097], "principal_strains_to_fit_the_film_percent": [-3.5, -3.5], "atomic_planes": 9, "atoms_in_its_first_plane": {"V": 4}}, "on_switching": {"about": "The downward state is the upward one inverted. Each polarity has its own lowest interfaces, so these include any change in their bonding or registry, which a real electrode may not follow. The effective screening length is ε₀ times the barrier's change over the displacement field's, and is negative where that bonding outweighs the imperfect screening.", "either_electrode": {"electron_barrier_with_the_polarisation_pointing_away_less_towards_it_eV": {"r²SCAN+rVV10": -1.27, "PBEsol": -0.95, "LDA": -0.95, "RPBE": -1.05, "the_methods_agree_in_sign": "yes", "PBEsol_on_a_finer_k-mesh": -0.96, "r²SCAN+rVV10_with_spin": -1.28}, "r²SCAN+rVV10_effective_screening_length_A": -0.061}}, "polarised_upwards": {"outcome": "It stays polar, with 104% of the bulk's polarisation across its middle.", "between_the_outermost_cation_planes_A": 17.84, "barriers_at_the_bottom_and_top_eV": {"HSE06's edges on r²SCAN+rVV10's line-up": {"for_electrons": [-0.6, 0.67], "for_holes": [3.14, 1.88]}, "r²SCAN+rVV10": {"for_electrons": [-1.04, 0.22], "for_holes": [2.23, 0.96]}, "PBEsol": {"for_electrons": [-1.1, -0.15], "for_holes": [1.81, 0.86]}, "LDA": {"for_electrons": [-1.08, -0.13], "for_holes": [1.83, 0.88]}, "RPBE": {"for_electrons": [-1.04, 0.01], "for_holes": [1.95, 0.9]}, "PBEsol_on_a_finer_k-mesh": {"for_electrons": [-1.1, -0.13], "for_holes": [1.8, 0.84]}, "r²SCAN+rVV10_with_spin": {"for_electrons": [-1.04, 0.24], "for_holes": [2.22, 0.94]}}, "upward_field_in_the_film_MV_per_cm": {"r²SCAN+rVV10": 7.1, "PBEsol": 5.3, "LDA": 5.3, "RPBE": 5.9}, "r²SCAN+rVV10_in_the_middle": {"upward_polarisation_of_its_structure_at_no_field_uC_per_cm2": 88.7, "upward_displacement_field_uC_per_cm2": 91.8, "strain_across_the_film_percent": 0.4}, "r²SCAN+rVV10_cation_planes_from_the_bottom": {"height_A": [0.0, 2.55, 5.16, 7.77, 10.38, 12.99, 15.67, 17.84], "cations'_offset_above_their_layer's_anions_A": [1.35, 0.67, 0.66, 0.65, 0.65, 0.65, 0.73, -1.72], "that_offset_in_the_bulk_A": [0.63, 0.63, 0.63, 0.63, 0.63, 0.63, 0.63, 0.63], "states_at_the_Fermi_level_per_eV_and_cation": [0.053, 0.0062, 0.002, 0.00098, 0.00074, 0.0039, 0.063, 0.1], "cations'_mean_Bader_charge_e": [0.72, 1.24, 1.26, 1.26, 1.26, 1.27, 0.96, 0.2]}, "r²SCAN+rVV10_interfaces": {"bottom": {"outermost_cations_to_the_electrode's_first_plane_A": 2.6, "that_plane's_buckling_A": 0.02, "outermost_non-metals'_heights_beyond_those_cations_A": {"O": [1.35, 1.35, 1.35]}, "contacts_from_the_film_to_the_electrode": [{"pair": "O–V", "per_nm2": 33.3, "shortest_and_mean_A": [1.99, 2.03]}, {"pair": "Zn–V", "per_nm2": 22.2, "shortest_and_mean_A": [2.62, 2.94]}], "this_face_has_reacted": "The electrode took 3 of the film's O in each cell, against 3 of its cations in a plane.", "Bader_charge_of_the_electrode's_nearer_half_e_per_nm2": 9.65, "outermost_non-metals'_mean_Bader_charges_e": {"O": -1.24}, "search": "PET-MAD relaxed 192 structures, and DFT tried 2. In J/m² over the chosen one they had 0.00, 0.03 in r²SCAN+rVV10, roughly, and 0.00, 0.27 on PET-MAD."}, "top": {"outermost_cations_to_the_electrode's_first_plane_A": 2.9, "that_plane's_buckling_A": 0.08, "outermost_non-metals'_heights_beyond_those_cations_A": {"O": [1.7, 1.73, 1.74]}, "contacts_from_the_film_to_the_electrode": [{"pair": "O–V", "per_nm2": 33.3, "shortest_and_mean_A": [1.96, 1.99]}, {"pair": "Zn–V", "per_nm2": 11.1, "shortest_and_mean_A": [2.89, 2.97]}], "the_film_is_reconstructed_here": "Its outermost cations lie up to 1.5 Å from the bulk's sites.", "this_face_has_reacted": "The electrode took 3 of the film's O in each cell, against 3 of its cations in a plane.", "Bader_charge_of_the_electrode's_nearer_half_e_per_nm2": 10.38, "outermost_non-metals'_mean_Bader_charges_e": {"O": -1.17}, "search": "PET-MAD relaxed 192 structures, and DFT tried 3. In J/m² over the chosen one they had 0.00, 0.36, 0.00 in r²SCAN+rVV10, roughly, and -0.19, -0.08, 0.00 on PET-MAD."}}, "r²SCAN+rVV10_structure": {"formula": "O24Zn24V20N16", "cell_A": [[0.0, 5.59, 0.0], [-4.841, 2.795, 0.0], [-2.856, -2.775, 33.332]], "atoms_x_y_z_A": "N -4.42 6.23 -6.49; N -1.99 2.04 -6.48; N -4.45 3.46 -6.28; N -2.03 4.84 -6.27; V -0.47 2.16 -5.22; V -2.90 6.38 -5.19; V -0.33 4.76 -5.17; V -2.79 3.33 -5.16; N -3.65 4.88 -3.85; N -1.23 6.28 -3.85; N -1.23 3.47 -3.83; N -3.65 7.67 -3.76; V -0.45 4.89 -2.61; V -2.82 6.24 -2.60; V -2.84 3.51 -2.59; V -0.41 2.08 -2.59; O -1.19 6.25 -1.35; O -3.66 4.84 -1.35; O -1.21 3.49 -1.35; Zn -4.13 7.95 -0.27; Zn -1.62 2.30 0.11; Zn -2.87 5.79 0.16; O -4.52 8.15 1.69; O -1.20 2.55 1.98; O -2.86 5.26 1.99; Zn -2.91 3.39 2.55; Zn -4.45 6.33 2.55; Zn -1.21 6.24 2.57; O -4.48 6.27 4.49; O -2.89 3.43 4.50; O -1.25 6.24 4.51; Zn -1.25 2.53 5.14; Zn -2.87 5.31 5.14; Zn -4.49 8.11 5.20; O -1.26 2.53 7.10; O -2.88 5.32 7.10; O -4.49 8.12 7.15; Zn -2.87 3.47 7.76; Zn -1.27 6.26 7.77; Zn -4.49 6.25 7.77; O -2.88 3.47 9.72; O -1.27 6.26 9.73; O -4.49 6.25 9.73; Zn -4.49 8.13 10.37; Zn -1.27 2.53 10.37; Zn -2.87 5.32 10.39; O -1.27 2.55 12.32; O -4.47 8.13 12.33; O -2.86 5.32 12.35; Zn -4.49 6.26 12.95; Zn -1.24 6.28 12.98; Zn -2.87 3.46 13.03; O -4.49 6.25 14.90; O -1.22 0.73 14.93; O -2.88 3.46 15.00; Zn -2.85 5.36 15.59; Zn -4.50 8.12 15.69; Zn -1.24 2.57 15.74; Zn -1.37 4.86 17.60; Zn -3.76 6.51 17.64; Zn -1.38 2.10 18.28; O -1.49 4.71 19.55; O -3.90 3.33 19.57; O -3.93 6.15 19.58; V -0.67 0.55 20.71; V -3.13 4.73 20.71; V -3.14 1.96 20.78; V -0.67 3.36 20.78; N -1.52 4.77 21.93; N -1.51 1.95 21.95; N -3.92 3.37 21.97; N -3.94 6.15 22.04; V -0.02 4.93 23.26; V -2.37 3.55 23.27; V -4.77 4.64 23.28; V -2.28 6.05 23.29; N -3.17 2.01 24.35; N -0.75 3.40 24.37; N -3.24 4.82 24.57; N -0.81 0.64 24.61; V -4.10 6.39 25.66; V -1.69 2.19 25.68; V -1.57 4.71 25.74; V -3.98 3.29 25.75"}}, "notes_on_the_results": {"doubts": ["In this stack, the bottom electrode's plane 1, counted from the film, slid over the next by 1.6 Å, out of its crystal's stacking.", "In this stack, the bottom face reacted in the search and isn't abrupt, as the electrode took 3 of the film's O in each cell, against 3 of its cations in a plane.", "In this stack, the top face reacted in the search and isn't abrupt, as the electrode took 3 of the film's O in each cell, against 3 of its cations in a plane.", "In this stack, in r²SCAN+rVV10 a band edge at a face is past the Fermi level, so carriers have spilled into the film. "]}, "run_times": ["r²SCAN+rVV10 relaxation of the film's bulk crystal in VASP (4 atoms): 208 s on 32 vCPUs (AMD EPYC).", "r²SCAN+rVV10, PBEsol, LDA, RPBE, TASK band edges of the film's bulk crystal in VASP (4 atoms): 60 s on 32 vCPUs (AMD EPYC).", "HSE06 band edges of the film's bulk crystal in VASP (4 atoms): 144 s on 32 vCPUs (AMD EPYC).", "r²SCAN+rVV10 Berry phases and PBEsol optical permittivity of the film's bulk crystal in VASP (4 atoms): 251 s on 32 vCPUs (AMD EPYC).", "r²SCAN+rVV10 relaxation of an electrode's bulk crystal in VASP (8 atoms): 736 s on 16 vCPUs (AMD EPYC).", "search for an interface's structure with the learned potential PET-MAD, 2 runs (60 atoms): 279 to 409 s each on 32 vCPUs (AMD EPYC).", "first relaxation of a capacitor with the learned potential PET-MAD, 5 runs (72 to 84 atoms): 41 to 45 s each on 8 vCPUs (AMD EPYC).", "r²SCAN+rVV10 relaxation of a capacitor in VASP, with steps from PET-MAD, 7 runs (72 to 84 atoms): 2,075 to 6,623 s each on 32 vCPUs (AMD EPYC, Intel Xeon).", "r²SCAN+rVV10 single point of a capacitor in VASP, with Bader charges by critic2 (84 atoms): 1,418 s on 32 vCPUs (AMD EPYC).", "PBEsol, LDA, RPBE single points of a capacitor in VASP (84 atoms): 1,028 s on 32 vCPUs (Intel Xeon).", "PBEsol single point of a capacitor in VASP (84 atoms): 902 s on 32 vCPUs (AMD EPYC).", "r²SCAN+rVV10 single point of a capacitor with spin in VASP (84 atoms): 4,678 s on 32 vCPUs (AMD EPYC).", "r²SCAN+rVV10 band edges and Berry phase of a crystal that repeats the film's middle in VASP (4 atoms): 40 s on 32 vCPUs (Intel Xeon)."]}